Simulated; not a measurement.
{"formula": "Ag8Ga2Al3", "space_group": "C2/m", "property": "Bader charges", "method": {"name": "r²SCAN, with Bader's analysis of the density", "program": "our DFT code", "known_error": "In our tests on over 100 crystals, our DFT code's and VASP's mean charges of an element differed by 0.01 e in the median, and by about 0.3 e at most, in perchlorates, where our DFT code's match a calculation with all the electrons."}, "notes": ["Sites are numbered by element in the order of the structure's list, and are given only where an element's atoms differ by 0.05 e or more.", "A Bader charge is not an oxidation state: in a salt it's usually smaller, and in an alloy it also counts how the atoms share the space.", "Our own script averages the atoms' charges, and gives any maximum of the density on a bond between two like atoms of a non-metal or metalloid to those atoms.", "Electrons between the atoms, as in an electride, count as an atom's unless the density has a maximum there."], "values": {"mean_charges_e": {"Ag": -0.4, "Ga": 0.08, "Al": 1.02}, "charges_of_unlike_sites_e": {"Ag1": -0.55, "Ag2": -0.23, "Ag3": -0.41, "Al1": 1.22, "Al2": 0.92}, "mean_basin_volumes_Å3": {"Ag": 20.3, "Ga": 16.0, "Al": 11.7}}, "structure": {"cell": {"a": 11.495, "b": 7.604, "c": 5.301, "beta": 98.23}, "sites": [["Ag", "4i", 0.1907, 0, 0.3032], ["Ag", "4i", 0.409, 0, 0.6299], ["Ag", "8j", 0.12, 0.3121, 0.9155], ["Ga", "4i", 0.2043, 0, 0.7927], ["Al", "2a", 0, 0, 0], ["Al", "4h", 0, 0.1768, 0.5]], "relaxed_in": "r²SCAN", "starting_structure": "a calculated one from the Alexandria database"}, "ground_state": {"method": "r²SCAN", "program": "our DFT code", "energy_above_hull_meV_per_atom": 81, "magnetic_order": "none"}, "run_times": {"this_property": ["Our DFT code, r²SCAN single point with Bader charges (13 atoms, 441 k-points): 30 s on 16 vCPUs (Intel Xeon)."]}}